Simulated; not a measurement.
{"formula": "BaCu2(TeO3)2Cl2", "space_group": "P2_1", "property": "magnetic ground state among collinear orders", "method": {"name": "r²SCAN+U (U = 3 eV on Cu)", "program": "dft", "known_error": "It can choose the wrong order, or give one to a crystal that really has none, and on three antiferromagnets of divalent Cu in our tests, r²SCAN with a U made the strongest coupling 1.3 to 1.9 times the measured one. Its competing phases and elements may have used one too. Put on one zero, their energies agreed within 0.13 meV per atom in nine of ten, but about one magnetic run in fifty ended in another state."}, "notes": ["The moments are spins alone, and a site's is that within a sphere whose radius is about 0.4 of its atom's shortest bond.", "A label such as Cu1 counts that element's sites, in the structure's order.", "The values with spin–orbit coupling rest on a further run, with no atom moved and the spins started along c. All the others leave it out.", "In our tests on ten oxides and oxychlorides of divalent Cu, the gap in r²SCAN with a U missed measured ones by 0.4 eV on average, and was from 1.0 too narrow to 0.4 too wide."], "caution": "Some of these results are doubtful; see the notes after them.", "values": {"magnetic_order": "ferrimagnetic", "kind_of_order_is_decided_in_this_method": true, "net_moment_μB_per_formula_unit": 0.0, "site_moments_μB": {"Cu1": 0.69, "Cu2": -0.69, "Cl2": 0.06, "O1": 0.04, "O2": -0.05, "O3": 0.07, "O4": -0.08, "O6": -0.06}, "with_spin_orbit": {"sizes_of_spin_moments_μB": {"Cu": 0.69}}, "without_it_on_the_same_k_points": {"sizes_of_spin_moments_μB": {"Cu": 0.69}}, "list_of_orders": [{"order": "spins opposed in all of the Cu1–Cu2 pairs at 3.33 Å, none of the Cu2–Cu2 pairs at 4.62 Å, none of the Cu1–Cu1 pairs at 5.10 Å and none of the Cu1–Cu2 pairs at 5.93 Å", "energy_meV_per_magnetic_atom": -10.6}, {"order": "the ground state's order (spins opposed in all of the Cu1–Cu2 pairs at 3.33 Å, none of the Cu2–Cu2 pairs at 4.62 Å, none of the Cu1–Cu1 pairs at 5.10 Å and all of the Cu1–Cu2 pairs at 5.93 Å)", "energy_meV_per_magnetic_atom": -10.4}, {"order": "spins opposed in all of the Cu1–Cu2 pairs at 3.33 Å, none of the Cu2–Cu2 pairs at 4.62 Å, all of the Cu1–Cu1 pairs at 5.10 Å and all of the Cu1–Cu2 pairs at 5.93 Å", "energy_meV_per_magnetic_atom": -9.9}, {"order": "parallel spins", "energy_meV_per_magnetic_atom": 0}]}, "structure": {"cell": {"a": 7.452, "b": 7.487, "c": 8.291, "beta": 97.6}, "sites": [["Ba", "2a", 0.137, 0, 0.0688], ["Cu", "2a", 0.3095, 0.0287, 0.5981], ["Cu", "2a", 0.3604, 0.5014, 0.0873], ["Te", "2a", 0.1321, 0.3719, 0.3914], ["Te", "2a", 0.3427, 0.6517, 0.7673], ["Cl", "2a", 0.1146, 0.2572, 0.7629], ["Cl", "2a", 0.4495, 0.7317, 0.376], ["O", "2a", 0.1221, 0.845, 0.6317], ["O", "2a", 0.1542, 0.3878, 0.1678], ["O", "2a", 0.1862, 0.1267, 0.3985], ["O", "2a", 0.1989, 0.6638, 0.9409], ["O", "2a", 0.4466, 0.8857, 0.767], ["O", "2a", 0.4763, 0.0679, 0.0668]], "relaxed_in": "r²SCAN+U (U = 3 eV on Cu)", "starting_structure": "a calculated one from the Materials Project"}, "ground_state": {"method": "r²SCAN+U", "program": "dft", "energy_above_hull_meV_per_atom": 0}, "notes_on_the_results": {"notes": ["By their coarse meshes of k-points, the list's energies can be several meV off.", "Its opposed Cu moments are equal, as in an antiferromagnet, and it counts as ferrimagnetic only because no symmetry relates their sites. Spins are opposed in all of the Cu1–Cu2 pairs at 3.35 Å and in none of the Cu2–Cu2 pairs at 4.61 Å.", "No state is clearly lower than this one, of those found from 19 collinear starts. The list's distances and energies, per Cu, are from rougher runs with fewer k-points, on the structure relaxed from parallel spins. With the two compared states relaxed and with the full k-points, this state lies 10.8 meV per Cu below parallel spins. The list leaves out further states, from −8.8 up.", "The electrons with a U may settle in several states, and this is the lowest that a search found in this cell."]}}